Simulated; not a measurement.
{"formula": "Zr2VPtN", "space_group": "P4/mmm", "property": "electric field gradients and quadrupole couplings", "method": {"name": "r²SCAN", "program": "dft", "known_error": "In our tests on 74 crystals, none a known magnet or with a U, 83 quadrupole couplings lay typically 10% from the measured ones, but small ones can be far off, and in four salts with nearly degenerate d orbitals Fe's Mössbauer splittings were mostly 1.6 to 3 times too large."}, "notes": ["The gradients are for atoms at rest. Vzz is the tensor's principal value of largest size. A coupling is the size of eQVzz/h, for the isotope's tabulated quadrupole moment Q (Stone, IAEA, INDC(NDS)-0833, 2021).", "Spin–orbit coupling is left out, which can move the gradients at and beside Pt. In our tests it moved some heavy elements' by next to nothing, and Bi's in Bi₂Se₃ by over half.", "The gradients are those of the magnetic state, whose order, uneven filling of the orbitals or slight distortion can give a site a gradient or an asymmetry that the structure's symmetry forbids. Where it makes a site's atoms differ, the largest is given. An NQR line leaves out the hyperfine field of that order, which would split it.", "The remaining notes are on the crystal's structure and ground state.", "r²SCAN can give a metal moments that are too large, or that the real one lacks, and can choose the wrong order."], "caution": "Some of these results are doubtful; see the notes after them.", "structure": {"cell": {"a": 4.445, "c": 3.95}, "sites": [["Zr", "2e", 0, 0.5, 0.5], ["V", "1a", 0, 0, 0], ["Pt", "1c", 0.5, 0.5, 0], ["N", "1b", 0, 0, 0.5]], "relaxed_in": "r²SCAN", "starting_structure": "a calculated one from the Alexandria database"}, "values": {"sites": {"Zr": {"Vzz_1e21_V_per_m2": -11.4, "asymmetry": 0.14, "isotope": "91Zr", "quadrupole_coupling_size_MHz": 48.6, "highest_NQR_line_MHz": 14.5}, "V": {"Vzz_1e21_V_per_m2": -10.4, "asymmetry": 0.0, "Vzz_axis": "along c (towards a neighbouring N)", "isotope": "51V", "quadrupole_coupling_size_MHz": 13.1, "highest_NQR_line_MHz": 2.81}, "Pt": {"Vzz_1e21_V_per_m2": null}, "N": {"Vzz_1e21_V_per_m2": -0.59, "asymmetry": 0.0, "isotope": "14N", "quadrupole_coupling_size_MHz": 0.293, "highest_NQR_line_MHz": 0.219}}}, "ground_state": {"method": "r²SCAN", "program": "dft", "energy_above_hull_meV_per_atom": 40, "magnetic_order": "antiferromagnetic"}, "notes_on_the_results": {"notes": ["In 10²¹ V/m², Vzz comes out as +10.4 (asymmetry 0.00) at Pt. That isn't given as a value, since it's what is left of large parts that cancel, on which our codes have disagreed.", "By Löwdin's projections, V's d orbitals hold 3.83 electrons, and dxy + dx²−y² − (dxz + dyz)/2 − dz² is +0.01, with z along the axis of Vzz. These counts move charge from anions to cations, so they compare only between sites with like neighbours, and to about 0.03 electron. A positive imbalance makes Vzz more positive, but uneven p orbitals, which aren't counted, often outweigh it.", "At Zr and N, a coarser mesh of k-points may change the gradient by up to a quarter, or by 0.04 × 10²¹ V/m² where it is small.", "The remaining notes are on the crystal's structure and ground state.", "The ground state's bands, in r²SCAN, touch or overlap only slightly, and that functional can close a real gap."]}, "run_times": {"this_property": ["r²SCAN single point with electric field gradients, 2 runs (10 atoms, spin-polarised): 24 s (1,152 k-points) and 42 s (2,592 k-points) on 16 vCPUs (Intel Xeon).", "r²SCAN single point (10 atoms, 576 k-points, spin-polarised): 17 s on 16 vCPUs (Intel Xeon).", "Together these used 22 vCPU-minutes."]}}